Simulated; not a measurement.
{"formula": "CuMg6ZnO8", "space_group": "P4/mmm", "property": "orbital make-up of the electronic states", "method": {"name": "r²SCAN+U (U = 3 eV on Cu), with Löwdin's projections of the states", "program": "our DFT code", "known_error": "In our tests on eleven compounds of Cr to Ni, VASP's U, which acts on other orbitals than our DFT code's, gave the d states 1 to 9 points more of the valence edge, in one made the lowest empty state another band's, and moved the d states' centre up by up to 0.4 eV and the anion's p down by up to 0.6 in the five where those were compared, while another choice of orbitals often changes a share by 10 to 60% of itself."}, "notes": ["Our DFT code projects the states on free atoms' orbitals, made orthogonal by Löwdin's method, and our own script averages over energy, so counts and shares are approximate.", "A shell's centre is the mean energy of the middle 80% of its filled states, over all its element's atoms, and its marks are the means around their 10% and 90% points. Its count includes its share of the bonds, so a formally empty shell has one too.", "What a shell has below the lowest energy that is counted, as in the 2s bands of N, O and F, is left out, so its count can be short.", "In our tests against measurement (in arXiv:1505.05245 and arXiv:2007.11150), r²SCAN put the d states of Zn and Cd 1.6 to 3.2 eV too high.", "Energies are from the valence-band top, and states are counted down to −12 eV, or −17 for Zn 3d. A shell may have gaps between its marks, so its centre is a mean and needn't be a level. Weight in a distant band can pull a mark far out, and the centre too.", "The U lowers the filled states of the shell that it acts on and raises the empty ones, so these figures depend on its size.", "The shares of the highest filled and the lowest empty state are means over any states that are degenerate with them. Those within 0.3 eV can differ, since a flatter band nearby can outweigh that state.", "The rest of the states lies in shells that aren't named, such as most elements' outer s, or in no orbital, as between the atoms. Most metals' empty p shells aren't projected on, so their neighbours' counts and shares take in part of that weight.", "The remaining notes are on the crystal's structure and ground state.", "In our tests on ten oxides and oxychlorides of divalent Cu, the gap in r²SCAN with a U missed measured ones by 0.4 eV on average, and was from 1.0 too narrow to 0.4 too wide.", "r²SCAN+U can choose the wrong magnetic order, or give one to a crystal that really has none."], "caution": "The crystal's structure or ground state is in some doubt; see the notes after the results.", "values": {"filled_shells": {"Cu 3d": {"electrons_per_atom": 9.2, "centre_eV": -4.7, "lower_mark_eV": -6.8, "upper_mark_eV": -2.4}, "Zn 3d": {"electrons_per_atom": 9.9, "centre_eV": -5.85, "lower_mark_eV": -6.8, "upper_mark_eV": -3.6}, "O 2p": {"electrons_per_atom": 5.5, "centre_eV": -4.02, "lower_mark_eV": -6.4, "upper_mark_eV": -2.3}}, "shares_within_0.3_eV_of_the_valence_band_top_percent": {"O 2p": 63, "Cu 3d": 35, "the rest": 2}, "shares_within_0.3_eV_of_the_conduction_band_bottom_percent": {"Cu 3d": 68, "O 2p": 27, "the rest": 5}, "shares_of_the_highest_filled_state_percent": {"O 2p": 64, "Cu 3d": 35, "the rest": 2}, "shares_of_the_lowest_empty_state_percent": {"Cu 3d": 70, "O 2p": 25, "the rest": 5}}, "structure": {"cell": {"a": 4.25, "c": 8.308}, "sites": [["Cu", "1a", 0, 0, 0], ["Mg", "1b", 0, 0, 0.5], ["Mg", "1d", 0.5, 0.5, 0.5], ["Mg", "4i", 0, 0.5, 0.2459], ["Zn", "1c", 0.5, 0.5, 0], ["O", "2e", 0, 0.5, 0.5], ["O", "2f", 0, 0.5, 0], ["O", "2g", 0, 0, 0.2457], ["O", "2h", 0.5, 0.5, 0.2529]], "relaxed_in": "r²SCAN+U (U = 3 eV on Cu)", "starting_structure": "a calculated one from the Alexandria database"}, "ground_state": {"method": "r²SCAN+U", "program": "our DFT code", "energy_above_hull_meV_per_atom": 39, "magnetic_order": "antiferromagnetic", "kind_of_order_is_decided_in_this_method": false}, "notes_on_the_results": {"notes": ["The remaining notes are on the crystal's structure and ground state.", "The magnetic order is undecided, since the lowest states are too close to rank with confidence.", "The electrons with a U may settle in several states, and this is the lowest that a search found in this cell."]}, "run_times": {"this_property": ["Our DFT code, r²SCAN+U single point with density of states (32 atoms, 112 k-points, 832-point k-mesh for the density of states, spin-polarised): 69 s on 16 vCPUs (AMD EPYC)."]}}